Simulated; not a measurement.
{"formula": "YNbNi", "space_group": "Pmmn", "property": "orbital make-up of the electronic states", "method": {"name": "r²SCAN, with Löwdin's projections of the states", "program": "our DFT code", "known_error": "In our tests on 61 crystals, our DFT code and VASP agreed within 0.05 eV on a centre and 1 point on a share nine times in ten, but another choice of orbitals often changes a share by 10 to 60% of itself, and typically moves a centre by 0.1 eV, or by 0.3 for an early metal's d and 0.7 for a metal's p."}, "notes": ["Our DFT code projects the states on free atoms' orbitals, made orthogonal by Löwdin's method, and our own script averages over energy, so counts and shares are approximate.", "A shell's centre is the mean energy of the middle 80% of its filled states, over all its element's atoms, and its marks are the means around their 10% and 90% points. Its count includes its share of the bonds, so a formally empty shell has one too.", "Energies are from the Fermi level, and states are counted down to −12 eV, or −17 for Y 4d and Nb 4d. A shell may have gaps between its marks, so its centre is a mean and needn't be a level. Weight in a distant band can pull a mark far out, and the centre too.", "Densities of states are of both spins, and are converged to about 5%, except beside narrow peaks and in dips. Those at the Fermi level are averaged over about 0.1 eV, so beside a steep edge they take in its tail.", "The rest of the states lies in shells that aren't named, such as most elements' outer s, or in no orbital, as between the atoms. Most metals' empty p shells aren't projected on, so their neighbours' counts and shares take in part of that weight.", "The d shell of Y is wide enough to take in part of the neighbours' states, so its weight in the filled states and at the Fermi level can be too high."], "structure": {"origin_choice": 2, "cell": {"a": 3.364, "b": 4.321, "c": 8.011}, "sites": [["Y", "2a", 0.25, 0.25, 0.152], ["Nb", "2b", 0.25, 0.75, 0.4814], ["Ni", "2a", 0.25, 0.25, 0.758]], "relaxed_in": "r²SCAN", "starting_structure": "a calculated one from the Alexandria database"}, "values": {"filled_shells": {"Y 4d": {"electrons_per_atom": 2.1, "centre_eV": -1.76, "lower_mark_eV": -3.5, "upper_mark_eV": -0.3}, "Nb 4d": {"electrons_per_atom": 4.3, "centre_eV": -1.98, "lower_mark_eV": -3.6, "upper_mark_eV": -0.4}, "Ni 3d": {"electrons_per_atom": 8.8, "centre_eV": -2.12, "lower_mark_eV": -2.9, "upper_mark_eV": -1.1}}, "states_at_the_fermi_level_per_eV_per_atom": 0.73, "mean_states_per_eV_per_atom_in_ranges_from_the_fermi_level": {"−1.5 to 0 eV": 1.08, "−0.3 to 0 eV": 0.81, "0 to 0.3 eV": 0.58, "0 to 1.5 eV": 0.94}, "shares_at_the_fermi_level_percent": {"Nb 4d": 41, "Y 4d": 27, "Ni 3d": 14, "the rest": 17}, "states_at_the_fermi_level_per_eV_per_atom_of_its_element": {"Y 4d": 0.6, "Nb 4d": 0.91, "Ni 3d": 0.31}}, "ground_state": {"method": "r²SCAN", "program": "our DFT code", "energy_above_hull_meV_per_atom": 87, "magnetic_order": "none"}, "notes_on_the_results": {"notes": ["Within 1.5 eV of the Fermi level the density of states, per eV and atom and averaged over about 0.1 eV, is highest (1.41) at +1.15 eV. Within 1.5 eV of the Fermi level it is lowest (0.55) at +0.15 eV."]}, "run_times": {"this_property": ["Our DFT code, r²SCAN single point with density of states (6 atoms, 440 k-points, 2,400-point k-mesh for the density of states): 18 s on 16 vCPUs (Intel Xeon)."]}}